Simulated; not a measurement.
{"formula": "Cu4HfTe4", "space_group": "I-42m", "property": "piezoelectric response", "method": {"name": "r²SCAN+rVV10, from the Berry phases and stresses of strained cells, the Born charges and the vibrations at Γ, at 0 K, with the response to a field in r²SCAN", "program": "dft", "known_error": "In our tests of r²SCAN on three crystals like wurtzite, d₃₃ was 2 to 20% from the measured one, and a soft crystal's coefficients, or those whose electrons' and atoms' parts largely cancel, can be much further off."}, "notes": ["The coefficients are the independent ones of one domain, in Voigt's notation, with x along a and y in the plane of a and b. e is for a held strain, and d for a free crystal. Both change sign in the inverted crystal.", "The values leave out spin–orbit coupling.", "The remaining notes are on the crystal's structure and ground state.", "r²SCAN+rVV10 puts Cu's and Ag's filled d levels too high, so such a compound's gap is typically 0.6 to 1.1 eV too narrow, and can close."], "caution": "Some of these results are doubtful; see the notes after them.", "values": {"largest_longitudinal_e_C_per_m2": 0.01, "largest_longitudinal_d_pC_per_N": 0.1, "largest_shear_d_pC_per_N": 0.8, "size_of_hydrostatic_d_pC_per_N": 0.0, "largest_longitudinal_g_mV_m_per_N": 0.9, "largest_thickness_coupling_k2_percent": 0.0, "largest_shear_thickness_coupling_k2_percent": 0.0, "largest_clamped_film_e31f_C_per_m2": 0.03, "largest_harvesting_figure_GPa": 0.01, "e_C_per_m2": {"e14": 0.01, "e36": -0.03}, "d_pC_per_N": {"d14": 0.2, "d36": -0.8}, "elastic_constants_GPa": {"C11": 86.1, "C12": 43.4, "C13": 46.3, "C33": 97.2, "C44": 33.3, "C66": 40.2}}, "structure": {"cell": {"a": 5.973, "c": 12.214}, "sites": [["Cu", "4c", 0, 0.5, 0], ["Cu", "4e", 0, 0, 0.2327], ["Hf", "2a", 0, 0, 0], ["Te", "8i", 0.2357, 0.2357, 0.3721]], "relaxed_in": "r²SCAN+rVV10", "starting_structure": "a calculated one from the Alexandria database"}, "ground_state": {"method": "r²SCAN+rVV10", "program": "dft", "energy_above_hull_meV_per_atom": 54, "magnetic_order": "none"}, "notes_on_the_results": {"notes": ["The longitudinal e is largest in size along (x, y, z) = (0.58, 0.58, 0.58), at −0.01 C/m². Of that, −0.05 comes from the electrons with the atoms held, and +0.04 from the atoms' shifts.", "A plate's most nearly longitudinal thickness vibration has a coupling k² of under 0.1%, however the plate is cut. A shear thickness vibration's k² is under 0.1% in any cut.", "In a film that its substrate holds in the plane, the transverse coefficient e₃₁,f, which is the charge on its faces for a stretch in the plane, is up to 0.03 C/m² in size, with the film's normal along c. The harvesting figure e₃₁,f²/ε is under 0.1 GPa.", "In size, the largest longitudinal d is 0.1 pC/N, along (x, y, z) = (0.58, 0.58, 0.58). The largest voltage coefficient g of a plate with electrodes on its faces, which is d over the free crystal's permittivity, both along its normal, is 0.9 mV m/N, along (x, y, z) = (0.58, 0.58, 0.58). The largest shear coefficient of any cut is 0.8 pC/N in size, with the field along c, and the shear in the plane normal to the field. The crystal isn't polar, so an equal pressure on all sides gives no polarisation.", "No total e here reaches 0.1 C/m², and two programs' values can differ by 0.02 C/m², so e and the figures that follow from it are rough."]}, "run_times": {"this_property": ["r²SCAN+rVV10 finite-difference Γ-point phonons with their ground state (9 atoms, 75 k-points): 51 s on 16 vCPUs (AMD EPYC).", "r²SCAN DFPT permittivity and Born charges with their ground state (9 atoms, 75 k-points, further k-points of its own for the field's response): 25 s on 16 vCPUs (AMD EPYC).", "r²SCAN+rVV10 single point with Berry-phase polarisation, 3 runs (9 atoms, 6×6×6 k-mesh): 18 to 24 s each on 4 vCPUs (AMD EPYC), summing to 64 s.", "r²SCAN+rVV10 single point with Berry-phase polarisation, 2 runs (9 atoms, 6×6×6 k-mesh): 15 to 17 s each on 16 vCPUs (AMD EPYC).", "Together these used 33 vCPU-minutes."]}}